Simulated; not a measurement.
{"formula": "Na3SbS3", "space_group": "P2_13", "property": "orbital make-up of the electronic states", "method": {"name": "r²SCAN, with Löwdin's projections of the states", "program": "our DFT code", "known_error": "In our tests on 61 crystals, our DFT code and VASP agreed within 0.05 eV on a centre and 1 point on a share nine times in ten, but another choice of orbitals often changes a share by 10 to 60% of itself, and typically moves a centre by 0.1 eV, or by 0.3 for an early metal's d and 0.7 for a metal's p."}, "notes": ["Our DFT code projects the states on free atoms' orbitals, made orthogonal by Löwdin's method, and our own script averages over energy, so counts and shares are approximate.", "A shell's centre is the mean energy of the middle 80% of its filled states, over all its element's atoms, and its marks are the means around their 10% and 90% points. Its count includes its share of the bonds, so a formally empty shell has one too.", "Energies are from the valence-band top, and states are counted down to −17 eV. A shell may have gaps between its marks, so its centre is a mean and needn't be a level. Weight in a distant band can pull a mark far out, and the centre too.", "The shares of the highest filled and the lowest empty state are means over any states that are degenerate with them. Those within 0.3 eV can differ, since a flatter band nearby can outweigh that state.", "The rest of the states lies in shells that aren't named, such as most elements' outer s, or in no orbital, as between the atoms. Most metals' empty p shells aren't projected on, so their neighbours' counts and shares take in part of that weight.", "These states are calculated without spin–orbit coupling, which would split Sb 5p.", "The remaining notes are on the crystal's structure and ground state.", "A real form can lie above another if it is made at high pressure or temperature. DFT can also misrank two forms, as r²SCAN puts rutile above anatase, and hcp Co above bcc.", "The gap in r²SCAN is typically 20 to 30% too narrow, by our tests."], "values": {"filled_shells": {"Sb 5s": {"electrons_per_atom": 1.7, "centre_eV": -8.08, "lower_mark_eV": -12.9, "upper_mark_eV": -0.9}, "Sb 5p": {"electrons_per_atom": 2.6, "centre_eV": null, "lower_mark_eV": null, "upper_mark_eV": -0.7}, "S 3p": {"electrons_per_atom": 5.0, "centre_eV": -1.57, "lower_mark_eV": -3.7, "upper_mark_eV": -0.3}}, "shares_within_0.3_eV_of_the_valence_band_top_percent": {"S 3p": 73, "Sb 5p": 13, "Sb 5s": 10, "the rest": 4}, "shares_within_0.3_eV_of_the_conduction_band_bottom_percent": {"Sb 5p": 45, "S 3p": 25, "Sb 5s": 4, "the rest": 26}, "shares_of_the_highest_filled_state_percent": {"S 3p": 72, "Sb 5p": 15, "Sb 5s": 11, "the rest": 3}, "shares_of_the_lowest_empty_state_percent": {"Sb 5p": 44, "S 3p": 22, "Sb 5s": 2, "the rest": 32}}, "structure": {"cell": {"a": 8.661}, "sites": [["Na", "4a", 0.0603, 0.0603, 0.0603], ["Na", "4a", 0.5691, 0.5691, 0.5691], ["Na", "4a", 0.8261, 0.8261, 0.8261], ["Sb", "4a", 0.2843, 0.2843, 0.2843], ["S", "12b", 0.0146, 0.2496, 0.3574]], "relaxed_in": "r²SCAN", "starting_structure": "a calculated one from the Materials Project"}, "ground_state": {"method": "r²SCAN", "program": "our DFT code", "energy_above_hull_meV_per_atom": 8, "magnetic_order": "none"}, "notes_on_the_results": {"notes": ["Part of Sb 5p lies far down, among the s bands, which pull its lower mark down to −11.4 eV, and can pull its centre too, which comes out at −3.76 eV, so neither is given as a value.", "The remaining notes are on the crystal's structure and ground state.", "The crystal lies 8 meV per atom above another structure of this formula, one built by analogy with a form of Na₃SbO₃, in space group I-43m."]}, "run_times": {"this_property": ["Our DFT code, r²SCAN single point with density of states (28 atoms, 3×3×3 k-mesh, 7×7×7 k-mesh for the density of states): 40 s on 16 vCPUs (AMD EPYC)."]}}